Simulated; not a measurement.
{"property": "core-level binding energies and their shifts (XPS)", "surface": "hydroxylated monoclinic HfO₂(-111), with 2.3 terminal OH and 2.3 bridging OH per nm²", "species": "What this step leaves on the surface.", "step": "Hydrogen transfer between ligands, on hydroxylated monoclinic HfO₂(-111), with 2.3 terminal OH and 2.3 bridging OH per nm²: first Hf(NMe₂)₄ binds at O–H and loses NMe₂ as HNMe₂; and in this step one grafted NMe₂ takes a hydrogen from another and leaves as HNMe₂", "equation": "O–Hf(NMe₂)₃* → O–Hf(NMe₂)(NMeCH₂)* + HNMe₂", "notation": "A star marks what is bound to the surface. The atoms before a grafted atom count the surface's hydrogens that its ligands have taken, and it may be bonded to more. NMe₂ is dimethylamido.", "molecules": ["Hf(NMe₂)₄, tetrakis(dimethylamido)hafnium (TDMAH)", "HNMe₂, dimethylamine"], "structure_from": "r²SCAN+rVV10 in our DFT code relaxed it, after a search with a learned potential. In that functional the step's energy is +2.35 eV, where a negative one is downhill. That doesn't show that the step occurs, and the product may have lower forms.", "series": ["Core levels after a step on several surfaces: first Hf(NMe₂)₄ binds at X–H and loses NMe₂ as HNMe₂; and in this step one grafted NMe₂ takes a hydrogen from another and leaves as HNMe₂, changing the surface", "Core levels after a step on hydroxylated monoclinic HfO₂(-111), with 2.3 terminal OH and 2.3 bridging OH per nm²: first HfL₄ binds at O–H and loses L as HL; and in this step one grafted L takes a hydrogen from another and leaves as HL, changing the ligand L"], "slab": "The slab was cut from the bulk crystal, with 3 trilayers, of which the lowest is held. Water was split on it, at places that were sought with the learned potential PET-MAD and ranked in r²SCAN+rVV10. Its back has the same ending, which is held too. Here its cell has 78 O, 37 Hf, 22 H, 4 C and 2 N in all, on 1.31 nm², which makes 0.76 of the added species per nm². A terminal OH can lean over to bridge two Hf at almost no change of energy, so an adsorbate can move it. On the like face of ZrO₂ every OH is bridging.", "definition": "A binding energy is the energy that takes one electron out of that atom's core shell, with the other electrons relaxed and the nuclei held, as in the main line of an X-ray photoelectron spectrum (XPS). It counts from the clean face's vacuum level, with the substrate's own lines held where they are on the clean face, as spectra are aligned in practice. A measured spectrum counts from the sample's Fermi level, and so lies several eV lower, so it's the distances between the lines here, the substrate's included, that compare with one. A shift is this line less the other, so that a positive one is a higher binding energy. Its initial-state part is the change in the depth of the shell's Kohn–Sham level without a hole, and its final-state part is the rest, which is negative where the hole is better screened. Satellites, multiplets and vibrations are left out.", "method": "Plane-wave PAW DFT in VASP 6.6.1, in r²SCAN, HSE06 and PBEsol, all on that one structure, with a cutoff of 450 eV, real-space projectors, Gaussian smearing of 0.05 eV, the Γ point, and the Coulomb kernel cut off across the vacuum. The PAW files are O, Hf_sv_GW, H, C and N_GW. Each energy is the difference of two self-consistent total energies, with and without the hole (ΔSCF). The hole is spherical and has no spin, and the rest of the core is frozen. The runs have no spin. The electron leaves the slab. Our own classical correction turns the thin slab, with a hole in every cell, into a thick solid with one hole. It treats the hole as a charge in a layered dielectric (after Komsa and Pasquarello, Phys. Rev. Lett. 110, 095505, 2013), whose permittivity is the slab's own answer to a field in r²SCAN. With a hole the bands' fillings are held, with few or no empty bands, so VASP's warnings of too few bands and of their order are expected. The energy is minimised until a step gains under 3 meV, or for at most 16 steps (twice, if those still gain over 30), in PBEsol from the ground state's orbitals, and then in each other functional from the last one's. That aims at the state which grows out of the ground state, though where the hole pulls an empty level down, electrons can drift into it. Charges are Bader's, from critic2, and count the hole's own. They're only a rough guide to a shift, since a hole makes its atom's basin swell, and the border between two atoms of one element moves easily. So a species' gain of Bader electrons overstates what the hole draws from the slab, most of all where its atom is bonded to the surface. A bond here is a distance within about 0.4 Å of the sum of two covalent radii.", "scale": "The calculation gives only differences, so each functional is made to match one measured line of each element, which no shift depends on: Hf 4f7/2 at 14.2 eV from the Fermi level in hafnium (as given by the X-Ray Data Booklet), with HSE06 made to match r²SCAN on HfCl4 gas instead; N 1s at 405.52 eV in NH3 gas (as given by Jana and Herbert, 2023); C 1s at 290.84 eV in CH4 gas (as given by Wang and Chong, 2025); O 1s at 539.9 eV in H2O gas (as given by Ozaki et al., 2016). ", "known_errors": "Our lab check was on OH, water and small molecules on oxides, half of them on TiO₂. r²SCAN missed 14 measured shifts between two lines of one element in one sample by 0.30 eV on average, or 11% of their mean size (HSE06 by 0.31 eV and PBEsol by 0.29 eV), and by 1.1 at most, and had the right sign in 14 of the 14 of 0.2 eV or more. It missed 4 distances between lines of unlike elements by 0.34 eV on average, or 0.16% (HSE06 by 0.26 eV and PBEsol by 0.53 eV), and by 0.5 at most. That met our own marks. It had no case like this one, with such a species on this sort of substrate, so these values' errors may be larger. A transition metal's own line in a compound is less sure: r²SCAN missed 6 measured shifts of Ti, Cr, Fe and Co between gases by 0.45 eV on average, or 18% (HSE06 by 0.30 eV). The scale of Hf is set in a metallic crystal, and carries over to other materials less well. On such scales r²SCAN's binding energies of gases were off from measurements by -0.1 to +0.1 eV for Sn, -1.2 to -0.3 eV for Ti, -1.1 to -0.3 eV for Cr, +0.3 to +0.4 eV for Fe and +0.2 to +0.9 eV for Co (at most 0.3%), and no other element was tested. A distance between such a line and another element's has that error too, and shifts between like compounds should be surer. On the molecules by which we chose the PAW files, r²SCAN's shifts differed on average from those of all-electron PySCF, whose whole core relaxes, by 0.04 eV for Hf (2%; 3 molecules; 0.25 eV in the final-state part alone), 0.04 eV for N (1%; 8 molecules; 0.02 eV in the final-state part alone), 0.05 eV for C (1%; 10 molecules; 0.03 eV in the final-state part alone) and 0.03 eV for O (2%; 8 molecules; 0.05 eV in the final-state part alone). In tests on a few insulators and semiconductors, a line moved by 0.03 eV on average and 0.16 at most with the holes twice as far apart, at the same coverage (21 holes, in PBEsol); by 0.03 eV on average and 0.10 at most with a thicker slab (9 holes, in PBEsol); by 0.01 eV on average and 0.08 at most with a finer k-mesh (15 holes, in PBEsol); by 0.03 eV on average and 0.13 at most with a cutoff of 600 eV and exact projectors (9 holes, in r²SCAN). Between our thin slabs of one compound, the distance of the substrate's own lines from each other varies by up to about 0.4 eV (0.7 in SrTiO₃). No shift of a surface species from a free molecule was checked against measurements, and such a one also has the error of the face's vacuum level. The lines are for this coverage, and include the field of the species in the other cells. In three PBEsol tests outside metals, a quarter of the coverage moved a line by 0.14 to 0.37 eV, or 14 to 27% of the species' change to the vacuum level. A line also depends on its structure: bonds 0.02 Å shorter moved one molecule's Hf 4f by 0.22 eV.", "substrate": {"about": "Its own lines are of a hole on one atom near the clean slab's middle, which is only 5 Å under its outermost atoms, moved by their initial-state shifts to the mean of that element's atoms there.", "binding_energy_eV": {"Hf 4f7/2": {"r²SCAN": 21.33, "HSE06": 21.31, "PBEsol": 20.97}, "O 1s": {"r²SCAN": 535.2, "HSE06": 535.2, "PBEsol": 535.35}}, "standard_deviation_of_those_atoms'_levels_in_r²SCAN_eV": {"Hf": 0.05, "O": 0.21}, "electronic_permittivity_in_the_slab's_middle_in_r²SCAN": 4.5, "change_of_the_vacuum_level_from_the_clean_face's_in_r²SCAN_eV": -0.5}, "lines": [{"line": "Hf 4f7/2", "atom": "Hf1", "which_is": "Hf in C4H11HfN2, bonded to 2 N and C, and to 2 O of the surface", "atoms_like_it_with_itself": 1, "bond_lengths_ang": {"N": [2.15, 2.16], "C": [2.22], "surface O": [1.92, 2.05]}, "height_over_the_clean_face's_outermost_heavy_atom_ang": 0.7, "binding_energy_eV": {"r²SCAN": 20.46, "HSE06": 20.41, "PBEsol": 20.21}, "shifts": [{"from": "the substrate's own line", "eV": {"r²SCAN": -0.87, "HSE06": -0.9, "PBEsol": -0.76}, "initial-state_part_in_r²SCAN_eV": -0.86, "final-state_part_in_r²SCAN_eV": -0.01}, {"from": "free Hf(NMe2)4's Hf bonded to 4 N", "eV": {"r²SCAN": 0.27, "HSE06": 0.22, "PBEsol": 0.3}, "initial-state_part_in_r²SCAN_eV": 1.18, "final-state_part_in_r²SCAN_eV": -0.91}], "in_r²SCAN": {"bader_charge_without_and_with_the_hole_e": [2.28, 2.29], "species'_gain_of_bader_electrons_with_the_hole": 0.43, "correction_for_the_hole's_images_already_included_eV": 2.58}}, {"line": "N 1s", "atom": "N2", "which_is": "N in C4H11HfN2, bonded to 2 C and Hf, and to Hf of the surface", "atoms_like_it_with_itself": 1, "bond_lengths_ang": {"C": [1.46, 1.48], "Hf": [2.15], "surface Hf": [2.27]}, "height_over_the_clean_face's_outermost_heavy_atom_ang": 0.5, "binding_energy_eV": {"r²SCAN": 402.84, "HSE06": 402.93, "PBEsol": 403.01}, "shifts": [{"from": "free Hf(NMe2)4's N bonded to 2 C and Hf", "eV": {"r²SCAN": -0.12, "HSE06": -0.08, "PBEsol": -0.12}, "initial-state_part_in_r²SCAN_eV": 1.06, "final-state_part_in_r²SCAN_eV": -1.18}], "in_r²SCAN": {"bader_charge_without_and_with_the_hole_e": [-1.29, -1.2], "species'_gain_of_bader_electrons_with_the_hole": 0.27, "correction_for_the_hole's_images_already_included_eV": 2.61}}, {"line": "N 1s", "atom": "N3", "which_is": "N in C4H11HfN2, bonded to 2 C and Hf, and to Hf of the surface", "atoms_like_it_with_itself": 1, "bond_lengths_ang": {"C": [1.47, 1.48], "Hf": [2.16], "surface Hf": [2.55]}, "height_over_the_clean_face's_outermost_heavy_atom_ang": 0.9, "binding_energy_eV": {"r²SCAN": 403.34, "HSE06": 403.43, "PBEsol": 403.49}, "shifts": [{"from": "free Hf(NMe2)4's N bonded to 2 C and Hf", "eV": {"r²SCAN": 0.38, "HSE06": 0.43, "PBEsol": 0.36}, "initial-state_part_in_r²SCAN_eV": 1.47, "final-state_part_in_r²SCAN_eV": -1.09}], "in_r²SCAN": {"bader_charge_without_and_with_the_hole_e": [-1.31, -1.22], "species'_gain_of_bader_electrons_with_the_hole": 0.23, "correction_for_the_hole's_images_already_included_eV": 2.66}}, {"line": "C 1s", "atom": "C4", "which_is": "C in C4H11HfN2, bonded to 3 H and N", "atoms_like_it_with_itself": 3, "bond_lengths_ang": {"H": [1.09, 1.09, 1.1], "N": [1.48]}, "height_over_the_clean_face's_outermost_heavy_atom_ang": 1.3, "binding_energy_eV": {"r²SCAN": 290.56, "HSE06": 290.61, "PBEsol": 290.5}, "shifts": [{"from": "free Hf(NMe2)4's C bonded to 3 H and N (the mean of 8 such atoms, at 290.92 eV in r²SCAN, which lie from 290.85 to 290.98)", "eV": {"r²SCAN": -0.36, "HSE06": -0.33, "PBEsol": -0.39}, "initial-state_part_in_r²SCAN_eV": 0.75, "final-state_part_in_r²SCAN_eV": -1.11}], "in_r²SCAN": {"bader_charge_without_and_with_the_hole_e": [0.26, -0.8], "species'_gain_of_bader_electrons_with_the_hole": 0.16, "range_of_the_like_atoms'_initial-state_shifts_from_this_one_eV": [-0.09, 0.05], "correction_for_the_hole's_images_already_included_eV": 2.71}}, {"line": "C 1s", "atom": "C5", "which_is": "C in C4H11HfN2, bonded to 2 H, N and Hf", "atoms_like_it_with_itself": 1, "bond_lengths_ang": {"H": [1.09, 1.09], "N": [1.48], "Hf": [2.22]}, "height_over_the_clean_face's_outermost_heavy_atom_ang": 1.6, "binding_energy_eV": {"r²SCAN": 288.59, "HSE06": 288.66, "PBEsol": 288.67}, "shifts": [{"from": "free Hf(NMe2)4's C bonded to 3 H and N (the mean of 8 such atoms, at 290.92 eV in r²SCAN, which lie from 290.85 to 290.98)", "eV": {"r²SCAN": -2.33, "HSE06": -2.28, "PBEsol": -2.22}, "initial-state_part_in_r²SCAN_eV": -0.57, "final-state_part_in_r²SCAN_eV": -1.76}], "in_r²SCAN": {"bader_charge_without_and_with_the_hole_e": [-0.16, -0.88], "species'_gain_of_bader_electrons_with_the_hole": 0.24, "correction_for_the_hole's_images_already_included_eV": 2.71}}, {"line": "Hf 4f7/2", "atom": "Hf6", "which_is": "surface Hf bonded to 6 O, and to N of the species", "atoms_like_it_with_itself": 2, "bond_lengths_ang": {"O": [2.08, 2.1, 2.11, 2.11, 2.24, 2.3], "species N": [2.27]}, "height_over_the_clean_face's_outermost_heavy_atom_ang": -1.7, "binding_energy_eV": {"r²SCAN": 21.19, "HSE06": 21.21, "PBEsol": 20.81}, "shifts": [{"from": "the substrate's own line", "eV": {"r²SCAN": -0.14, "HSE06": -0.1, "PBEsol": -0.17}, "initial-state_part_in_r²SCAN_eV": -0.06, "final-state_part_in_r²SCAN_eV": -0.08}], "in_r²SCAN": {"bader_charge_without_and_with_the_hole_e": [2.63, 2.72], "range_of_the_like_atoms'_initial-state_shifts_from_this_one_eV": [0.0, 0.25], "correction_for_the_hole's_images_already_included_eV": 2.41}}, {"line": "O 1s", "atom": "O7", "which_is": "surface O bonded to 3 Hf, and to Hf of the species", "atoms_like_it_with_itself": 1, "bond_lengths_ang": {"Hf": [2.22, 2.24, 2.3], "species Hf": [2.05]}, "height_over_the_clean_face's_outermost_heavy_atom_ang": -1.3, "binding_energy_eV": {"r²SCAN": 535.5, "HSE06": 535.53, "PBEsol": 535.64}, "shifts": [{"from": "the substrate's own line", "eV": {"r²SCAN": 0.3, "HSE06": 0.34, "PBEsol": 0.29}, "initial-state_part_in_r²SCAN_eV": 0.27, "final-state_part_in_r²SCAN_eV": 0.03}], "in_r²SCAN": {"bader_charge_without_and_with_the_hole_e": [-1.34, -0.82], "correction_for_the_hole's_images_already_included_eV": 2.44}}, {"line": "O 1s", "atom": "O8", "which_is": "surface O bonded to Hf, and to Hf of the species", "atoms_like_it_with_itself": 1, "bond_lengths_ang": {"Hf": [2.04], "species Hf": [1.92]}, "hydrogen_bonds": ["accepted from O, 2.02 Å from the H"], "height_over_the_clean_face's_outermost_heavy_atom_ang": 0.0, "binding_energy_eV": {"r²SCAN": 534.99, "HSE06": 534.98, "PBEsol": 535.15}, "shifts": [{"from": "the substrate's own line", "eV": {"r²SCAN": -0.21, "HSE06": -0.22, "PBEsol": -0.2}, "initial-state_part_in_r²SCAN_eV": -0.27, "final-state_part_in_r²SCAN_eV": 0.06}], "in_r²SCAN": {"bader_charge_without_and_with_the_hole_e": [-1.24, -0.74], "correction_for_the_hole's_images_already_included_eV": 2.51}}], "agreement_of_the_functionals": {"shifts_whose_sign_they_agree_on": 7, "shifts_whose_sign_they_disagree_on": 0, "other_shifts_within_0.1_eV_of_zero_in_one_or_more": 2, "their_mean_span": "0.07 eV, or 13% of the shifts' mean size"}, "clean_face's_top_atoms'_binding_energies_in_r²SCAN_eV": ["O bonded to H and Hf, 0.0 Å deep: 535.96", "Hf bonded to 7 O, 1.9 Å deep: 21.28", "Hf bonded to 7 O, 2.2 Å deep: 21.59", "O bonded to H and 2 Hf, 0.6 Å deep: 536.22", "O bonded to 3 Hf, 1.3 Å deep: 534.75", "O bonded to 3 Hf, 1.2 Å deep: 535.15", "Hf bonded to 6 O, 1.9 Å deep: 21.52", "O bonded to 4 Hf, 2.8 Å deep: 535.51", "O bonded to 3 Hf, 2.0 Å deep: 534.75", "O bonded to 3 Hf, 1.7 Å deep: 535.11", "O bonded to 3 Hf, 3.2 Å deep: 535.19"], "structure": {"about": "In Å, with z along the outward normal. The atoms with lines are numbered, and the rest of the species and the slab's nearest atoms follow.", "cell_ang": [[11.87, 0.0, 0.0], [-4.945, 11.033, 0.0], [0.0, 0.0, 24.0]], "atoms": ["Hf1 0.00 0.00 0.00", "N2 1.09 -1.85 -0.17", "N3 0.70 2.02 0.23", "C4 -0.47 2.85 0.60", "C5 0.06 -2.04 0.88", "Hf6 0.90 -2.01 -2.43", "O7 0.48 0.15 -1.99", "O8 -1.79 0.11 -0.67", "C 1.83 2.47 1.07", "H -1.34 2.62 -0.02", "H -0.26 3.91 0.47", "H -0.74 2.69 1.65", "H 2.68 1.80 0.98", "H 2.16 3.48 0.79", "H 1.52 2.50 2.13", "C 2.28 -1.34 0.50", "H 3.03 -1.00 -0.19", "H 2.03 -0.48 1.18", "H 2.69 -2.10 1.17", "H -0.73 -2.71 0.52", "H 0.49 -2.42 1.81", "H -2.70 -1.68 -0.87", "Hf -1.69 0.53 -2.67", "O 1.99 -3.76 -2.66", "O 0.92 -2.15 -4.53", "O 2.91 -1.35 -2.44", "O -0.39 -3.57 -1.85", "H 3.67 2.03 -0.92", "Hf 1.38 2.16 -2.22", "O -1.18 -1.46 -3.25", "O 3.13 1.29 -1.32", "O 0.30 4.02 -1.88", "O -0.41 2.11 -3.43", "O 4.39 3.60 -0.67", "O -3.65 -0.03 -2.68", "O -1.21 7.21 -0.71", "O 2.35 1.14 -3.78", "O -2.74 2.36 -2.44", "H -2.01 5.70 -0.93", "O -2.53 4.94 -1.31", "O -3.21 -2.39 -1.30", "H -0.38 7.15 -0.22", "Hf 4.08 0.26 -2.93", "H 5.21 3.57 -0.17", "Hf -1.49 3.95 -2.93"]}, "run_times": ["the ground state of a slab in VASP, in PBEsol and then r²SCAN and then HSE06, with its answer to a field (143 atoms): 3,559 s on 16 vCPUs (AMD EPYC).", "a core hole of a slab in VASP, in PBEsol and then r²SCAN and then HSE06, 8 runs (143 atoms): 2,012 to 2,877 s each on 16 vCPUs (AMD EPYC, Intel Xeon)."]}